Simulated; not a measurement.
{"step": "MoOCl3* → MoOCl2* + Cl*", "covered_by": "Si*, 24 in the cell, or 17.7 a nm²", "face": "Mo₃Si(110)", "about": "Part of a network of reactions for the thermal atomic layer deposition of Mo3Si on itself. The slab was cut from the crystal at rev-vdW-DF2's lattice (a = 4.891 Å), and is 6.7 Å thick, with its lowest 44% of atoms held and Si outermost. In rev-vdW-DF2 it had the lowest surface energy of 15 endings of 5 low-index faces that aren't polar, each in its smallest cell, at chemical potentials midway between those of the film's equilibria with its two neighbouring solids. In rev-vdW-DF2's tests of this slab with Cl, CO and an adatom, a finer k-mesh than the energies' moved an energy of adsorption by up to 0.008 eV (0.5%), a wider cell (where the site was the same) by 0.005 eV (0.3%), and more held layers by 0.05 eV (3.1%), where the percentages are of those energies' mean size.", "method": "Plane-wave PAW DFT in our DFT code. rev-vdW-DF2 made the structures and vibrations, from starts that learned potentials proposed, and r²SCAN+rVV10, optB88-vdW and RPBE are single points on those structures. optB88-vdW is close kin to rev-vdW-DF2, so their agreement shows little. RPBE has no dispersion, so it binds large fragments too weakly, to the slab and to each other. A star marks what is adsorbed. Energies are electronic, with no zero-point energy unless they say so. PET-MAD ran with D3 dispersion. The slab is Mo48Si24, with its lowest 32 atoms held, in a cell of 1.35 nm² by 25 Å, with a dipole correction. Its k-mesh is 2×2 shifted for structures and 3×3 shifted for energies, which are extrapolated from a Gaussian smearing of 0.2 eV. Each energy had a search for lower electronic states. rev-vdW-DF2's also tested for a magnet, and the other methods have spin only where it found one. In a bond or a structure the slab's atoms are marked (s) and the layer's (l), and z is from the slab's highest atom under the layer alone. Atoms count as bonded within 1.22 times the sum of their covalent radii plus 0.1 Å, and hollows of different stacking aren't told apart. Wavenumbers are with the slab held still, so by the reduced mass the stretch of a bond to one of its atoms is too low, by up to about half where that atom is much the lighter. The layer is held still too, so the stretch of a heavy atom's bond to one of its light atoms can be several times too low. The layer serves as the surface. Its atoms stay near their places in the lowest arrangement found in which all touch the slab, and none of the slab's moves by over about 1.8 Å. Each energy is taken against that layer alone. Whatever the equation names is added to the whole layer. Whether such a layer would form, or last at a process's temperature, isn't tested here. Each reactant and product is at its lowest found, in a cell of its own with the whole layer.", "the_layer_alone_in_rev-vdW-DF2": {"copies_by_their_bonds": {"Si to 1 Si": 7, "Si to 3 Mo and 2 Si": 5, "Si to 2 Mo and 2 Si": 4, "Si to 1 Mo": 3, "Si to 2 Mo and 1 Si": 2, "Si to 3 Mo and 1 Si": 2, "Si to 3 Mo and 3 Si": 1}, "contacts_of_bonding_length_between_copies": {"Si–Si": 40}}, "search": "The learned potential PET-MAD began 18 scans and 40 guesses with the bonds half made, and refined the lowest. DFT tried 3 of its lowest paths, and a lower one may exist. Moves between sites are taken to be faster than the step.", "known_errors": ["Against 15 barriers of small molecules on Ru, Rh, Ir and NiAl, derived from measurements (three are those of functionals that match molecular beams, one of them RPBE), the mean absolute error was 0.41 eV (46% of the mean size) in rev-vdW-DF2, 0.50 (55%) in r²SCAN+rVV10, 0.35 (39%) in optB88-vdW and 0.16 (18%) in RPBE. On average rev-vdW-DF2 put the 7 from the gas 0.56 eV (77%) too low, the 5 splittings on the surface 0.29 eV (31%) too low and the 3 recombinations 0.28 eV (22%) too high. In rev-vdW-DF2, 29 differences between them of over 0.2 eV (0.87 on average) were 58% off, and 86% had the right sign. So rev-vdW-DF2 missed our pass mark (0.2 eV and 25%, with differences under 50% off and 85% right in sign). RPBE met it. Trends between faces are barely tested. No measured case had a halogen, a precursor or a large ligand, or was on Mo or a silicide.", "In all 26 whole reactions that were checked against tabulated enthalpies (of metal halides, carbonyls and RuO₄), all four methods put the way from the gaseous precursor to the film too far uphill, by a mean 1.6 to 1.9 eV a molecule (47% to 57% of the mean size). Their spread doesn't show this error, and how it's shared among the steps is unknown.", "That check is of clean faces. Among spectators only two values were checked, water's binding among O on Ru and CO's barrier to burning among O on Rh (with 0.44 of a layer, against the measured 0.5), and the mean absolute error was 0.18 eV (20% of the mean size) in rev-vdW-DF2, 0.33 (37%) in r²SCAN+rVV10, 0.18 (21%) in optB88-vdW and 0.27 (30%) in RPBE. These are too few for a pass.", "A lower arrangement may exist. A fragment that is no step's reactant has seldom had such a start.", "Of 161 random states and tops on covered faces, a search twice as long from another seed found one lower by over 0.1 eV for 29 (18%), by 1.12 eV at most, and only a higher one for 25. It found one for 1 of the 2 that had none.", "In 14 random cases with no spin in the narrower cells, VASP's r²SCAN+rVV10 gave the saddles' heights over their two ends within 0.008 eV of this program's on average (1.0% of their mean size), and 0.04 eV at worst."], "outcome": "On the lowest proposed path DFT couldn't converge this step's saddle, so the barrier is only an estimate, which may be too high or too low. The top is no stationary point: DFT relaxed it with its reacting coordinates held where PET-MAD's path was highest, and with springs on any other bond within the adsorbate that was about to part. ", "top_above_the_reactants_eV": {"clean": {"rev-vdW-DF2": 0.14, "r²SCAN+rVV10": 0.18, "optB88-vdW": 0.12, "RPBE": -0.19}}, "top_above_the_free_molecule_eV": {"clean": {"rev-vdW-DF2": -3.1, "r²SCAN+rVV10": -3.07, "optB88-vdW": -3.06, "RPBE": -1.38}}, "top_above_the_products_eV": {"clean": {"rev-vdW-DF2": 0.33, "r²SCAN+rVV10": 0.35, "optB88-vdW": 0.31, "RPBE": 0.31}}, "reaction_energy_eV": {"covered": {"rev-vdW-DF2": -0.42, "r²SCAN+rVV10": -0.72, "optB88-vdW": -0.36, "RPBE": -0.68, "range": "0.36 eV, 66% of their mean size (0.36 eV without RPBE)", "signs": "agree"}, "clean": {"rev-vdW-DF2": -0.19, "r²SCAN+rVV10": -0.18, "optB88-vdW": -0.19, "RPBE": -0.49}}, "in_rev-vdW-DF2": {"apart": {"MoOCl3*": "Mo to 5 Si; Cl to 1 Si (×2); O to 2 Si", "MoOCl2*": "Mo to 4 Si; Cl to 1 Si; O to 1 Si", "Cl*": "Cl to 1 Si"}, "at_the_top": {"bonds_to_the_slab_Å": {"Mo1–Si(l)": [2.41, 2.54, 2.54, 2.93, 2.94], "Cl2–Si(l)": [2.23], "Cl3–Si(l)": [2.18], "O5–Si(l)": [1.76], "O5–Si(s)": [1.79]}, "own_bonds_Å": {"Mo1–Cl2": 2.57, "Mo1–Cl4": 2.37, "Mo1–O5": 2.21}, "bader_charge_e": -2.5, "bader_charges_e": {"Mo1": 0.91, "Cl2": -0.63, "Cl3": -0.7, "Cl4": -0.54, "O5": -1.55}, "work_function_eV": {"the_layer_alone": 4.65, "with_it": 5.16}, "wavenumbers_cm-1": "35 77 91 103 114 154 156 179 191 262 276 324 352 470 502", "structure_Å": "Mo1 0.00 0.00 2.82; Cl2 -1.60 0.92 4.61; Cl3 1.56 2.38 4.11; Cl4 0.98 -1.03 4.72; O5 1.55 -1.26 1.88; Si(l) -1.70 1.87 2.59; Si(l) 0.55 -2.71 1.82; Si(l) -1.61 -2.44 2.77; Si(l) -1.96 -0.44 1.49; Si(l) 0.83 1.49 0.94; Si(l) 2.53 3.48 2.49; Si(s) 1.91 -1.17 0.13"}}, "notes": ["Where a top lies below the reactants or the products, the barrier is only the rise to the higher of those."], "doubts": ["Some of these results are doubtful; see the notes after them."], "notes_on_the_results": {"doubts": ["MoOCl3* moves an atom of the slab or the layer by 1.43 Å, so it doesn't simply lie on the face as that was cut.", "In rev-vdW-DF2 2 of 5 starts of MoOCl3* didn't stay as they were. The lowest of those became MoOCl2* + Cl*, 0.15 eV below the given state, which may be short-lived.", "In rev-vdW-DF2 1 of 5 starts of MoOCl2* on the clean face didn't stay as they were. The lowest of those became MoOCl* + Cl*, 0.04 eV above the given state, which may be short-lived.", "The top moves distant atoms of the slab or the layer by up to 0.44 Å, so its energy may include a change of the face itself."]}, "run_times": ["a search for a fragment's layers with the learned potential PET-MAD (104 atoms): 2,033 s on 16 vCPUs (AMD EPYC).", "anneals by molecular dynamics, and relaxations with a learned potential, and not DFT (96 atoms): 96 s on one shared H100.", "relaxations with a learned potential, and not DFT (96 atoms): 3 s on one shared H100.", "rev-vdW-DF2 relaxation of a slab in our DFT code, 5 runs (96 atoms): 106 to 278 s each on 16 vCPUs (AMD EPYC).", "rev-vdW-DF2 single point on a slab in our DFT code, with a search for lower electronic states, 4 runs (96 to 101 atoms): 51 to 782 s each on 16 vCPUs (AMD EPYC, Intel Xeon).", "a search for a fragment's poses with the learned potential PET-MAD (101 atoms): 1,113 s on 16 vCPUs (Intel Xeon).", "a search for a step's saddles with the learned potential PET-MAD, 2 runs (101 atoms): 1,626 to 2,204 s each on 16 vCPUs (AMD EPYC).", "rev-vdW-DF2 search for a saddle and its ends in our DFT code, with the learned potential PET-MAD choosing the steps (101 atoms): 3,203 s on 16 vCPUs (Intel Xeon).", "r²SCAN+rVV10 single point on a slab in our DFT code, with a search for lower electronic states, 2 runs (96 to 101 atoms): 221 to 280 s each on 16 vCPUs (AMD EPYC).", "optB88-vdW single point on a slab in our DFT code, with a search for lower electronic states, 2 runs (96 to 101 atoms): 78 to 88 s each on 16 vCPUs (AMD EPYC).", "RPBE single point on a slab in our DFT code, with a search for lower electronic states, 2 runs (96 to 101 atoms): 63 to 133 s each on 16 vCPUs (Intel Xeon).", "rev-vdW-DF2 force constants of an adsorbate by finite differences in our DFT code (101 atoms): 1,198 s on 16 vCPUs (Intel Xeon)."]}